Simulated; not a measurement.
{"formula": "TiMnNiGa", "space_group": "F-43m", "property": "band gap", "method": {"name": "HSE06, without phonons or spin–orbit coupling", "program": "dft", "known_error": "In our tests HSE06 closed several narrow gaps, of up to 0.3 eV, and an optical one of 0.75 eV. A zero can also be false where the real crystal has a lower symmetry."}, "notes": ["The remaining notes are on the crystal's structure and ground state.", "r²SCAN can give a metal moments that are too large, or that the real one lacks, and can choose the wrong order."], "caution": "The crystal's structure or ground state is in some doubt; see the notes after the results.", "structure": {"cell": {"a": 5.968}, "sites": [["Ti", "4a", 0, 0, 0], ["Mn", "4c", 0.25, 0.25, 0.25], ["Ni", "4d", 0.75, 0.75, 0.75], ["Ga", "4b", 0.5, 0.5, 0.5]], "relaxed_in": "r²SCAN", "starting_structure": "a calculated one from the Open Quantum Materials Database"}, "values": {"band_gap_eV": 0.0}, "ground_state": {"method": "r²SCAN", "program": "dft", "energy_above_hull_meV_per_atom": 131, "band_gap_eV": 0.0, "magnetic_order": "antiferromagnetic"}, "notes_on_the_results": {"notes": ["The remaining notes are on the crystal's structure and ground state.", "In its magnetic order, a distortion strains the crystal by up to 1.7%, which is averaged out in the structure that is given."]}, "run_times": {"this_property": ["HSE06 single point with band energies (8 atoms, 245 k-points, bands at 13 k-points, spin-polarised): 74 s on 16 vCPUs (AMD EPYC).", "HSE06 single point (8 atoms, 245 k-points, spin-polarised): 48 s on 16 vCPUs (AMD EPYC).", "Together these used 33 vCPU-minutes."]}}